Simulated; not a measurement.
{"formula": "ZnNpF6·3H2O", "space_group": "C2/c", "property": "band gap", "method": {"name": "HSE06, without phonons or spin–orbit coupling", "program": "dft", "known_error": "We have no test on such magnets, and in our tests on four magnetic dioxides of actinides HSE06 missed the measured gap by 0.3 eV on average."}, "notes": ["Spin–orbit coupling, which is left out, splits a partly filled f shell, and may change this gap markedly.", "Coordinates of k are in the reciprocal axes of the conventional cell.", "The remaining notes are on the crystal's structure and ground state.", "A partly filled 5f shell has several states in r²SCAN, and a calculation can end in one that is up to 0.1 eV per atom above the lowest, with another gap and another ranking of the magnetic orders.", "The ground state's moments on neptunium are the spins alone, without the orbital moments that spin–orbit coupling brings. The real moments on neptunium, and their order, may be quite different, or they may vanish.", "r²SCAN puts the filled 5f levels of neptunium too high and the empty ones too low, so the real gap may be much wider than r²SCAN's, as it was by 1.5 to 2 eV in our tests of three dioxides.", "r²SCAN can choose the wrong magnetic order, or give one to a crystal that really has none."], "structure": {"cell": {"a": 12.108, "b": 6.928, "c": 7.891, "beta": 91.93}, "sites": [["Zn", "4c", 0.25, 0.25, 0], ["Np", "4e", 0, 0.0138, 0.25], ["O", "4e", 0, 0.3755, 0.25], ["O", "8f", 0.1802, 0.4826, 0.5713], ["H", "8f", 0.057, 0.4543, 0.2001], ["H", "8f", 0.1458, 0.3822, 0.5015], ["H", "8f", 0.2305, 0.4167, 0.6524], ["F", "8f", 0.0708, 0.1327, 0.5079], ["F", "8f", 0.1203, 0.2109, 0.8405], ["F", "8f", 0.171, 0.1432, 0.2017]], "relaxed_in": "r²SCAN", "starting_structure": "a calculated one from the Open Quantum Materials Database"}, "values": {"band_gap_eV": 3.9, "gap_type": "direct", "valence_top_at": "Γ", "conduction_bottom_at": "Γ", "least_direct_gap_eV": 3.9, "band_gap_with_spin_orbit_eV": null}, "ground_state": {"method": "r²SCAN", "program": "dft", "energy_above_hull_meV_per_atom": 0, "band_gap_eV": 1.54, "band_gap_with_spin_orbit_eV": 1.48, "magnetic_order": "antiferromagnetic"}, "notes_on_the_results": {"notes": ["The valence bands are as high at the zone-boundary point k = (1, 0, 0), to within 0.01 eV.", "HSE06 with spin–orbit coupling isn't set up here for magnets. The change that the coupling makes in r²SCAN would leave a gap of 3.83 eV, but what it does to this partly filled shell there needn't hold in HSE06."]}, "run_times": {"this_property": ["HSE06 single point with band energies, 2 runs (34 atoms, 3×3×3 k-mesh, bands at 5 k-points, spin-polarised): 4.7 to 6.9 min each on 16 vCPUs.", "PBEsol+U single point, 2 runs (34 atoms, 9 k-points, spin-polarised): 22 to 23 s each on 4 vCPUs.", "PBEsol+U search for the lowest filling of the orbitals (34 atoms, 9 k-points, spin-polarised, light settings): 95 s on 4 vCPUs (Intel Xeon).", "Together these used 3.2 vCPU-hours."]}}